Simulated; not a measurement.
{"formula": "RbTl2LaCl6", "space_group": "R3", "property": "effective masses", "method": {"name": "r²SCAN+rVV10 without spin–orbit coupling or phonons, as the bare bands' conductivity masses, averaged over each edge's carriers at 300 K", "program": "The DFT code and BoltzTraP2 26.3.1"}, "notes": ["A carrier's mass is the harmonic mean over directions.", "The distance to the next band is the least at one k-point, among the states within 0.1 eV of the edge.", "A density-of-states mass gives the effective density of states at 300 K, and can lie under the conductivity mass where a band isn't parabolic.", "Spin–orbit coupling on its heavy atoms can change the masses markedly.", "Coordinates of k are in the reciprocal axes of the conventional cell.", "The remaining notes are on the crystal's structure and ground state.", "Without spin–orbit coupling, the gap in r²SCAN+rVV10 of a halide of Tl or Pb is typically about 10% too narrow.", "With spin–orbit coupling a gap in r²SCAN+rVV10 is usually too narrow, so it needn't be nearer the real one than the gap without."], "caution": "Some of these results are doubtful; see the notes after them.", "values": {"electron_mass_mₑ": 43, "electron_masses_by_direction_mₑ": {"in the ab plane": 42, "along c": 46}, "electron_density_of_states_mass_mₑ": 23, "effective_density_of_conduction_states_at_300_K_per_cm3": 2.7e+21, "conduction_bottom_at": "near k = (0.57, −0.41, 0.85)", "distance_to_the_next_conduction_band_eV": 0.07, "hole_mass_mₑ": 4.2, "hole_masses_by_direction_mₑ": {"in the ab plane": 2.9, "along c": 30}, "hole_density_of_states_mass_mₑ": 4.2, "effective_density_of_valence_states_at_300_K_per_cm3": 2.1e+20, "valence_top_at": "Γ", "distance_to_the_next_valence_band_eV": 0.18}, "structure": {"cell": {"a": 8.025, "c": 18.564}, "sites": [["Rb", "3a", 0, 0, 0], ["Tl", "3a", 0, 0, 0.2264], ["Tl", "3a", 0, 0, 0.7417], ["La", "3a", 0, 0, 0.5168], ["Cl", "9b", -0.0044, 0.2622, 0.6157], ["Cl", "9b", 0.0602, 0.7231, 0.1127]], "relaxed_in": "r²SCAN+rVV10", "starting_structure": "a calculated one from the Alexandria database"}, "ground_state": {"method": "r²SCAN+rVV10", "program": "dft", "energy_above_hull_meV_per_atom": 83, "magnetic_order": "none"}, "notes_on_the_results": {"notes": ["HSE06 puts the conduction bottom at zone-boundary point k = (0, 0.5, 1), so the electrons' masses may differ from these.", "The remaining notes are on the crystal's structure and ground state.", "The crystal's relaxation moved far from the starting structure."], "on_the_method": {"known_error": "We have no test on bands as narrow as its electrons' and holes', whose masses depend strongly on the functional, and whose real carriers often hop as small polarons."}}, "run_times": {"this_property": ["r²SCAN+rVV10 single point with band energies, 2 runs (10 atoms, 3×3×3 k-mesh): 4 s (bands at 1 k-point) and 8 s (bands at 30 k-points) on 4 vCPUs (AMD EPYC).", "r²SCAN+rVV10 single point with band energies, 3 runs (10 atoms, 3×3×3 k-mesh): from 14 s to 28 s (both of those: bands at 320 k-points) on 16 vCPUs, summing to 62 s.", "BoltzTraP2, band interpolation and Boltzmann transport (10 atoms, 10 bands, 137 irreducible k-points): 5 s on 4 vCPUs (AMD EPYC).", "Together these used 18 vCPU-minutes."]}}